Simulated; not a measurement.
{"material": "amorphous BDyO₃ on GaN", "family": "amorphous insulators on GaN and silicon carbide", "design": {"channel": "GaN", "host": "Dy", "guest": "B", "share": 0.5, "nitrogen": 0}, "what": "one periodic stack of amorphous BDyO₃ and GaN(0001), with two interfaces", "formula": "Dy23Ga120B23H18N120O78", "method": "Quenched from the melt with the learned potential PET-MAD, and partly relaxed in r²SCAN (our DFT code) with the channel's inner planes held. The barriers use this stack's line-up, HSE06 edges for the channel, and dielectric-dependent PBE0 edges for the vibrating glass. The channel is two mirrored halves, whose backs are capped with hydrogen and face each other across a gap.", "check_against_measurements": {"summary": "Barriers for holes were compared with 18 photoemission values from three groups, mostly of simple oxides on GaN. A change of insulator within one group's values was 0.63 eV off, against 1.03 eV for predicting no change, but among the metal oxides alone it was hardly better than predicting no change. Barriers for electrons failed the same check (1.6 eV off, no better than no change), and oxynitrides, the interface's own dipole and the other properties are unchecked.", "properties": {"barrier for holes": {"bar": "missed, with an error in a change of 0.63 eV, where 0.5 was allowed and predicting no change gives 1.03", "least_change_taken_as_resolved": "0.65 eV"}}, "failed": {"barrier for electrons": "an error in a change of 1.63 eV, against a bar of 0.50 and 1.60 for predicting no change"}}, "known_limit": "Against 12 measured cases on GaN and SiC, ten of this method's conduction edges were within about 0.8 eV, as often high as low. MgO's was about 3 eV too low, and that of an oxide of Al and Ti 1.5 eV too high. So a change in the barrier for electrons between insulators was no better than predicting none. Where our DFT code holds a lanthanide's 4f shell in the core, it uses pslibrary's PAW files with an added f projector. That projector was set by agreement with VASP, so a repeat in VASP isn't wholly independent.", "caveats": ["The learned potential treated Dy as Y. DFT has Dy with its 4f shell in the core, so the edges leave out any 4f levels.", "By our own rule, a cell is partly crystallised if its cations' strongest Bragg peak is over half a perfect crystal's. Glassy ones have 0.15 to 0.4 of it, and some lie between.", "The hybrid's gaps of these glasses can miss those of real films by about 2 eV either way. Silica's is 9.9 eV against a measured 8.9 (Afanas'ev and Stesmans, 2000), and MgO's barriers on GaN are 2.3 eV for holes and 0.1 for electrons, against a measured 1.2 and 2.8 (Supardan and colleagues, 2019)."], "quench_ps": 13.8, "partly_crystallised": false, "strongest_bragg_peak_of_the_cations": 0.185, "barriers_ev": {"electrons": 2.352, "holes": 1.681}, "r2scan_gap_at_one_k_point_ev": 2.359, "largest_force_left_ev_angstrom": 0.063, "structure_from_learned_potential": {"lattice_angstrom": [[9.567, 5.524, 0.0], [-9.567, 5.524, 0.0], [0.0, 0.0, 45.148]], "sites_fractional": [["Ga", 0.9943, 0.4987, 0.6203], ["Ga", 0.1613, 0.8335, 0.6196], ["Ga", 0.9932, 0.0026, 0.6215], ["Ga", 0.1729, 0.3297, 0.6213], ["Ga", 0.3244, 0.6598, 0.6219], ["Ga", 0.3409, 0.1695, 0.6195], ["Ga", 0.5091, 0.5112, 0.6232], ["Ga", 0.664, 0.8345, 0.621], ["Ga", 0.4934, 0.993, 0.6232], ["Ga", 0.6667, 0.3357, 0.6187], ["Ga", 0.8375, 0.6709, 0.6192], ["Ga", 0.8306, 0.1735, 0.623], ["N", 0.1604, 0.6653, 0.6067], ["N", 0.3315, 0.9968, 0.6068], ["N", 0.1679, 0.1626, 0.6069], ["N", 0.3377, 0.5001, 0.6079], ["N", 0.4938, 0.8279, 0.6079], ["N", 0.5035, 0.3429, 0.607], ["N", 0.6719, 0.6729, 0.6065], ["N", 0.8275, 0.0055, 0.6079], ["N", 0.6604, 0.163, 0.6075], ["N", 0.8324, 0.5022, 0.6055], ["N", 0.9991, 0.8399, 0.6062], ["N", 0.0031, 0.3335, 0.608], ["Ga", 0.166, 0.6663, 0.5637], ["Ga", 0.3336, 0.9994, 0.5638], ["Ga", 0.1666, 0.1658, 0.5639], ["Ga", 0.3345, 0.5001, 0.5644], ["Ga", 0.499, 0.8328, 0.5645], ["Ga", 0.5005, 0.3355, 0.5637], ["Ga", 0.6669, 0.6672, 0.5637], ["Ga", 0.8324, 0.0009, 0.5643], ["Ga", 0.6657, 0.1651, 0.5642], ["Ga", 0.8336, 0.5005, 0.5629], ["Ga", 0.0001, 0.8347, 0.5634], ["Ga", 0.0004, 0.3328, 0.5644], ["N", 0.0, 0.5, 0.5498], ["N", 0.1667, 0.8333, 0.5498], ["N", 0.0, 0.0, 0.5498], ["N", 0.1667, 0.3333, 0.5498], ["N", 0.3333, 0.6667, 0.5498], ["N", 0.3333, 0.1667, 0.5498], ["N", 0.5, 0.5, 0.5498], ["N", 0.6667, 0.8333, 0.5498], ["N", 0.5, 0.0, 0.5498], ["N", 0.6667, 0.3333, 0.5498], ["N", 0.8333, 0.6667, 0.5498], ["N", 0.8333, 0.1667, 0.5498], ["Ga", 0.0, 0.5, 0.5064], ["Ga", 0.1667, 0.8333, 0.5064], ["Ga", 0.0, 0.0, 0.5064], ["Ga", 0.1667, 0.3333, 0.5064], ["Ga", 0.3333, 0.6667, 0.5064], ["Ga", 0.3333, 0.1667, 0.5064], ["Ga", 0.5, 0.5, 0.5064], ["Ga", 0.6667, 0.8333, 0.5064], ["Ga", 0.5, 0.0, 0.5064], ["Ga", 0.6667, 0.3333, 0.5064], ["Ga", 0.8333, 0.6667, 0.5064], ["Ga", 0.8333, 0.1667, 0.5064], ["N", 0.1667, 0.6667, 0.4922], ["N", 0.3333, 1.0, 0.4922], ["N", 0.1667, 0.1667, 0.4922], ["N", 0.3333, 0.5, 0.4922], ["N", 0.5, 0.8333, 0.4922], ["N", 0.5, 0.3333, 0.4922], ["N", 0.6667, 0.6667, 0.4922], ["N", 0.8333, 1.0, 0.4922], ["N", 0.6667, 0.1667, 0.4922], ["N", 0.8333, 0.5, 0.4922], ["N", 0.0, 0.8333, 0.4922], ["N", 1.0, 0.3333, 0.4922], ["Ga", 0.1667, 0.6667, 0.4489], ["Ga", 0.3333, 1.0, 0.4489], ["Ga", 0.1667, 0.1667, 0.4489], ["Ga", 0.3333, 0.5, 0.4489], ["Ga", 0.5, 0.8333, 0.4489], ["Ga", 0.5, 0.3333, 0.4489], ["Ga", 0.6667, 0.6667, 0.4489], ["Ga", 0.8333, 1.0, 0.4489], ["Ga", 0.6667, 0.1667, 0.4489], ["Ga", 0.8333, 0.5, 0.4489], ["Ga", 0.0, 0.8333, 0.4489], ["Ga", 1.0, 0.3333, 0.4489], ["N", 0.0, 0.5, 0.4347], ["N", 0.1667, 0.8333, 0.4347], ["N", 0.0, 0.0, 0.4347], ["N", 0.1667, 0.3333, 0.4347], ["N", 0.3333, 0.6667, 0.4347], ["N", 0.3333, 0.1667, 0.4347], ["N", 0.5, 0.5, 0.4347], ["N", 0.6667, 0.8333, 0.4347], ["N", 0.5, 0.0, 0.4347], ["N", 0.6667, 0.3333, 0.4347], ["N", 0.8333, 0.6667, 0.4347], ["N", 0.8333, 0.1667, 0.4347], ["Ga", 0.0, 0.5, 0.3914], ["Ga", 0.1667, 0.8333, 0.3914], ["Ga", 0.0, 0.0, 0.3914], ["Ga", 0.1667, 0.3333, 0.3914], ["Ga", 0.3333, 0.6667, 0.3914], ["Ga", 0.3333, 0.1667, 0.3914], ["Ga", 0.5, 0.5, 0.3914], ["Ga", 0.6667, 0.8333, 0.3914], ["Ga", 0.5, 0.0, 0.3914], ["Ga", 0.6667, 0.3333, 0.3914], ["Ga", 0.8333, 0.6667, 0.3914], ["Ga", 0.8333, 0.1667, 0.3914], ["N", 0.1667, 0.6667, 0.3772], ["N", 0.3333, 1.0, 0.3772], ["N", 0.1667, 0.1667, 0.3772], ["N", 0.3333, 0.5, 0.3772], ["N", 0.5, 0.8333, 0.3772], ["N", 0.5, 0.3333, 0.3772], ["N", 0.6667, 0.6667, 0.3772], ["N", 0.8333, 1.0, 0.3772], ["N", 0.6667, 0.1667, 0.3772], ["N", 0.8333, 0.5, 0.3772], ["N", 0.0, 0.8333, 0.3772], ["N", 1.0, 0.3333, 0.3772], ["H", 0.3333, 1.0, 0.3546], ["H", 0.1667, 0.1667, 0.3546], ["H", 0.3333, 0.5, 0.3546], ["H", 0.5, 0.8333, 0.3546], ["H", 0.6667, 0.6667, 0.3546], ["H", 0.6667, 0.1667, 0.3546], ["H", 0.8333, 0.5, 0.3546], ["H", 0.0, 0.8333, 0.3546], ["H", 1.0, 0.3333, 0.3546], ["Ga", 0.0043, 0.5022, 0.002], ["Ga", 0.1685, 0.8314, 0.0005], ["Ga", 0.0056, 0.0001, 0.0017], ["Ga", 0.1709, 0.3266, 0.9998], ["Ga", 0.3346, 0.6641, 0.9952], ["Ga", 0.3412, 0.1694, 0.0008], ["Ga", 0.5093, 0.5037, 0.9974], ["Ga", 0.6738, 0.8412, 0.0023], ["Ga", 0.5048, 0.0028, 0.9995], ["Ga", 0.6731, 0.3344, 0.002], ["Ga", 0.8409, 0.6694, 0.0044], ["Ga", 0.8369, 0.1641, 0.9993], ["N", 0.1742, 0.6673, 0.0144], ["N", 0.3352, 0.9991, 0.0138], ["N", 0.1742, 0.1656, 0.0154], ["N", 0.3376, 0.4989, 0.0117], ["N", 0.4985, 0.8321, 0.013], ["N", 0.5061, 0.3379, 0.0147], ["N", 0.6709, 0.6704, 0.014], ["N", 0.8419, 0.0031, 0.0158], ["N", 0.6727, 0.1668, 0.0149], ["N", 0.8361, 0.4978, 0.0163], ["N", 0.0066, 0.8366, 0.0162], ["N", 0.0051, 0.3327, 0.0128], ["Ga", 0.1689, 0.6673, 0.0572], ["Ga", 0.3334, 0.9998, 0.0572], ["Ga", 0.168, 0.1667, 0.058], ["Ga", 0.3342, 0.5006, 0.0559], ["Ga", 0.4982, 0.8326, 0.0567], ["Ga", 0.5006, 0.3346, 0.0575], ["Ga", 0.6661, 0.6666, 0.0575], ["Ga", 0.8346, 0.0008, 0.0582], ["Ga", 0.6675, 0.1663, 0.0576], ["Ga", 0.8334, 0.4988, 0.0587], ["Ga", 0.0017, 0.8346, 0.0585], ["Ga", 0.0006, 0.3327, 0.0569], ["N", 0.0, 0.5, 0.0717], ["N", 0.1667, 0.8333, 0.0717], ["N", 0.0, 0.0, 0.0717], ["N", 0.1667, 0.3333, 0.0717], ["N", 0.3333, 0.6667, 0.0717], ["N", 0.3333, 0.1667, 0.0717], ["N", 0.5, 0.5, 0.0717], ["N", 0.6667, 0.8333, 0.0717], ["N", 0.5, 0.0, 0.0717], ["N", 0.6667, 0.3333, 0.0717], ["N", 0.8333, 0.6667, 0.0717], ["N", 0.8333, 0.1667, 0.0717], ["Ga", 0.0, 0.5, 0.1151], ["Ga", 0.1667, 0.8333, 0.1151], ["Ga", 0.0, 0.0, 0.1151], ["Ga", 0.1667, 0.3333, 0.1151], ["Ga", 0.3333, 0.6667, 0.1151], ["Ga", 0.3333, 0.1667, 0.1151], ["Ga", 0.5, 0.5, 0.1151], ["Ga", 0.6667, 0.8333, 0.1151], ["Ga", 0.5, 0.0, 0.1151], ["Ga", 0.6667, 0.3333, 0.1151], ["Ga", 0.8333, 0.6667, 0.1151], ["Ga", 0.8333, 0.1667, 0.1151], ["N", 0.1667, 0.6667, 0.1292], ["N", 0.3333, 1.0, 0.1292], ["N", 0.1667, 0.1667, 0.1292], ["N", 0.3333, 0.5, 0.1292], ["N", 0.5, 0.8333, 0.1292], ["N", 0.5, 0.3333, 0.1292], ["N", 0.6667, 0.6667, 0.1292], ["N", 0.8333, 1.0, 0.1292], ["N", 0.6667, 0.1667, 0.1292], ["N", 0.8333, 0.5, 0.1292], ["N", 0.0, 0.8333, 0.1292], ["N", 1.0, 0.3333, 0.1292], ["Ga", 0.1667, 0.6667, 0.1726], ["Ga", 0.3333, 1.0, 0.1726], ["Ga", 0.1667, 0.1667, 0.1726], ["Ga", 0.3333, 0.5, 0.1726], ["Ga", 0.5, 0.8333, 0.1726], ["Ga", 0.5, 0.3333, 0.1726], ["Ga", 0.6667, 0.6667, 0.1726], ["Ga", 0.8333, 1.0, 0.1726], ["Ga", 0.6667, 0.1667, 0.1726], ["Ga", 0.8333, 0.5, 0.1726], ["Ga", 0.0, 0.8333, 0.1726], ["Ga", 1.0, 0.3333, 0.1726], ["N", 0.0, 0.5, 0.1868], ["N", 0.1667, 0.8333, 0.1868], ["N", 0.0, 0.0, 0.1868], ["N", 0.1667, 0.3333, 0.1868], ["N", 0.3333, 0.6667, 0.1868], ["N", 0.3333, 0.1667, 0.1868], ["N", 0.5, 0.5, 0.1868], ["N", 0.6667, 0.8333, 0.1868], ["N", 0.5, 0.0, 0.1868], ["N", 0.6667, 0.3333, 0.1868], ["N", 0.8333, 0.6667, 0.1868], ["N", 0.8333, 0.1667, 0.1868], ["Ga", 0.0, 0.5, 0.2301], ["Ga", 0.1667, 0.8333, 0.2301], ["Ga", 0.0, 0.0, 0.2301], ["Ga", 0.1667, 0.3333, 0.2301], ["Ga", 0.3333, 0.6667, 0.2301], ["Ga", 0.3333, 0.1667, 0.2301], ["Ga", 0.5, 0.5, 0.2301], ["Ga", 0.6667, 0.8333, 0.2301], ["Ga", 0.5, 0.0, 0.2301], ["Ga", 0.6667, 0.3333, 0.2301], ["Ga", 0.8333, 0.6667, 0.2301], ["Ga", 0.8333, 0.1667, 0.2301], ["N", 0.1667, 0.6667, 0.2443], ["N", 0.3333, 1.0, 0.2443], ["N", 0.1667, 0.1667, 0.2443], ["N", 0.3333, 0.5, 0.2443], ["N", 0.5, 0.8333, 0.2443], ["N", 0.5, 0.3333, 0.2443], ["N", 0.6667, 0.6667, 0.2443], ["N", 0.8333, 1.0, 0.2443], ["N", 0.6667, 0.1667, 0.2443], ["N", 0.8333, 0.5, 0.2443], ["N", 0.0, 0.8333, 0.2443], ["N", 1.0, 0.3333, 0.2443], ["H", 0.3333, 1.0, 0.2669], ["H", 0.1667, 0.1667, 0.2669], ["H", 0.3333, 0.5, 0.2669], ["H", 0.5, 0.8333, 0.2669], ["H", 0.6667, 0.6667, 0.2669], ["H", 0.6667, 0.1667, 0.2669], ["H", 0.8333, 0.5, 0.2669], ["H", 0.0, 0.8333, 0.2669], ["H", 1.0, 0.3333, 0.2669], ["B", 0.5298, 0.958, 0.7314], ["Dy", 0.3967, 0.0983, 0.8557], ["O", 0.1868, 0.5773, 0.7164], ["O", 0.5963, 0.64, 0.8012], ["B", 0.4291, 0.3778, 0.7275], ["B", 0.0271, 0.9464, 0.8631], ["O", 0.1984, 0.6971, 0.7597], ["O", 0.6813, 0.8846, 0.9629], ["O", 0.6914, 0.3411, 0.6595], ["O", 0.5709, 0.5688, 0.6631], ["Dy", 0.134, 0.9099, 0.917], ["O", 0.6503, 0.0721, 0.7219], ["O", 0.9863, 0.6565, 0.9211], ["O", 0.1369, 0.452, 0.7615], ["O", 0.5386, 0.8562, 0.7842], ["O", 0.9975, 0.4246, 0.8814], ["Dy", 0.3033, 0.7886, 0.6901], ["O", 0.2129, 0.9565, 0.758], ["O", 0.8333, 0.1385, 0.9593], ["Dy", 0.9894, 0.8528, 0.7448], ["O", 0.97, 0.2443, 0.7182], ["O", 0.8497, 0.4631, 0.7771], ["O", 0.6629, 0.8244, 0.6625], ["O", 0.3058, 0.0102, 0.7082], ["B", 0.52, 0.1861, 0.9584], ["Dy", 0.1879, 0.1255, 0.6834], ["O", 0.9481, 0.4612, 0.6609], ["Dy", 0.7403, 0.3747, 0.8259], ["Dy", 0.7576, 0.73, 0.8329], ["Dy", 0.5456, 0.7366, 0.9269], ["B", 0.5388, 0.4019, 0.8728], ["O", 0.7455, 0.7252, 0.9176], ["O", 0.8959, 0.6162, 0.8348], ["B", 0.9462, 0.3165, 0.862], ["O", 0.1797, 0.1325, 0.9214], ["B", 0.0021, 0.6666, 0.9529], ["O", 0.0287, 0.0358, 0.7192], ["B", 0.8592, 0.5857, 0.7701], ["O", 0.1751, 0.2739, 0.9599], ["O", 0.3965, 0.1931, 0.9596], ["O", 0.95, 0.7098, 0.7873], ["O", 0.2715, 0.6252, 0.6608], ["O", 0.6277, 0.1923, 0.8559], ["Dy", 0.6664, 0.0081, 0.8708], ["Dy", 0.8358, 0.0235, 0.6963], ["O", 0.461, 0.5494, 0.8971], ["O", 0.6468, 0.3148, 0.9599], ["O", 0.8993, 0.1778, 0.8659], ["O", 0.1376, 0.7397, 0.8204], ["B", 0.6311, 0.7004, 0.6765], ["O", 0.1342, 0.7969, 0.96], ["O", 0.3072, 0.4993, 0.8559], ["O", 0.1314, 0.8128, 0.6612], ["O", 0.7997, 0.6173, 0.7475], ["O", 0.377, 0.1781, 0.6591], ["B", 0.5152, 0.1949, 0.7971], ["B", 0.5834, 0.9048, 0.8124], ["O", 0.8736, 0.6791, 0.6599], ["B", 0.8162, 0.3411, 0.6722], ["O", 0.4741, 0.8369, 0.8944], ["O", 0.5324, 0.3551, 0.7156], ["O", 0.0037, 0.5346, 0.9621], ["B", 0.0008, 0.7449, 0.6747], ["B", 0.1231, 0.1394, 0.9478], ["Dy", 0.3694, 0.3505, 0.9268], ["O", 0.2739, 0.5687, 0.8044], ["O", 0.5724, 0.383, 0.901], ["B", 0.3492, 0.8295, 0.8928], ["O", 0.7852, 0.908, 0.7481], ["Dy", 0.5274, 0.1686, 0.6886], ["O", 0.8673, 0.1355, 0.7732], ["B", 0.0006, 0.6898, 0.815], ["B", 0.3302, 0.493, 0.8853], ["O", 0.9832, 0.0148, 0.7794], ["B", 0.1753, 0.5825, 0.7461], ["Dy", 0.4251, 0.4474, 0.8201], ["O", 0.4703, 0.9706, 0.6638], ["O", 0.2899, 0.2804, 0.7208], ["Dy", 0.1283, 0.5378, 0.9236], ["O", 0.9921, 0.7334, 0.7046], ["O", 0.9613, 0.9487, 0.8381], ["O", 0.7252, 0.9885, 0.9171], ["O", 0.5273, 0.322, 0.8052], ["O", 0.4532, 0.4856, 0.7457], ["O", 0.0359, 0.0143, 0.9611], ["O", 0.9766, 0.0137, 0.6617], ["B", 0.3116, 0.9879, 0.7377], ["O", 0.2296, 0.7001, 0.8883], ["O", 0.5141, 0.0612, 0.9606], ["Dy", 0.5771, 0.7093, 0.7539], ["O", 0.627, 0.5014, 0.8524], ["O", 0.6351, 0.2013, 0.7866], ["O", 0.4062, 0.3037, 0.8626], ["O", 0.8224, 0.2075, 0.6647], ["O", 0.7974, 0.3578, 0.704], ["O", 0.1798, 0.3223, 0.7972], ["Dy", 0.3333, 0.8565, 0.7908], ["Dy", 0.9497, 0.1328, 0.8203], ["O", 0.4856, 0.8994, 0.8324], ["O", 0.3966, 0.0757, 0.8064], ["Dy", 0.0928, 0.4122, 0.6845], ["O", 0.4844, 0.8247, 0.7231], ["O", 0.7211, 0.9582, 0.8222], ["O", 0.5369, 0.5184, 0.9566], ["O", 0.6763, 0.7094, 0.7051], ["O", 0.3379, 0.9476, 0.8953], ["O", 0.1629, 0.9955, 0.8671], ["Dy", 0.7342, 0.5292, 0.9316], ["B", 0.867, 0.012, 0.7671], ["O", 0.9549, 0.3573, 0.8315], ["Dy", 0.1112, 0.2241, 0.7493], ["Dy", 0.1577, 0.5736, 0.8465], ["B", 0.7518, 0.0123, 0.9462], ["O", 0.2246, 0.4203, 0.9054], ["O", 0.944, 0.8732, 0.8886], ["Dy", 0.737, 0.5392, 0.6998], ["Dy", 0.7976, 0.2672, 0.7489], ["B", 0.1968, 0.4525, 0.789], ["O", 0.1825, 0.3082, 0.6615], ["B", 0.7982, 0.8083, 0.8938], ["O", 0.4344, 0.9875, 0.7471], ["O", 0.333, 0.6494, 0.9541], ["O", 0.8785, 0.664, 0.9655], ["O", 0.7148, 0.8168, 0.8727]]}, "structure_after_r2scan": {"lattice_angstrom": [[9.567, 5.524, 0.0], [-9.567, 5.524, 0.0], [0.0, 0.0, 45.148]], "sites_fractional": [["Ga", 0.9925, 0.4978, 0.6207], ["Ga", 0.1593, 0.8322, 0.6199], ["Ga", 0.9912, 0.0012, 0.6217], ["Ga", 0.1704, 0.3284, 0.6216], ["Ga", 0.3223, 0.6586, 0.6221], ["Ga", 0.3382, 0.1679, 0.6196], ["Ga", 0.5065, 0.5093, 0.6228], ["Ga", 0.6621, 0.8328, 0.6211], ["Ga", 0.4909, 0.9915, 0.6233], ["Ga", 0.6643, 0.3347, 0.6189], ["Ga", 0.8352, 0.6694, 0.6192], ["Ga", 0.828, 0.1723, 0.6231], ["N", 0.1584, 0.6645, 0.6069], ["N", 0.3294, 0.9956, 0.6068], ["N", 0.1658, 0.1617, 0.607], ["N", 0.3353, 0.4988, 0.608], ["N", 0.4922, 0.8267, 0.608], ["N", 0.5013, 0.3412, 0.607], ["N", 0.6701, 0.6718, 0.6064], ["N", 0.8256, 0.0044, 0.608], ["N", 0.6584, 0.1623, 0.6076], ["N", 0.8307, 0.5007, 0.6056], ["N", 0.9973, 0.8387, 0.6063], ["N", 0.001, 0.3328, 0.6082], ["Ga", 0.1657, 0.6663, 0.5639], ["Ga", 0.3332, 0.9991, 0.5639], ["Ga", 0.1663, 0.1657, 0.564], ["Ga", 0.334, 0.4999, 0.5645], ["Ga", 0.4987, 0.8326, 0.5646], ["Ga", 0.5003, 0.3353, 0.5638], ["Ga", 0.6669, 0.6672, 0.5636], ["Ga", 0.8321, 0.0009, 0.5644], ["Ga", 0.6654, 0.165, 0.5643], ["Ga", 0.8335, 0.5004, 0.5631], ["Ga", 0.0001, 0.8347, 0.5635], ["Ga", 0.0002, 0.3329, 0.5645], ["N", 0.0, 0.5, 0.5498], ["N", 0.1667, 0.8333, 0.5498], ["N", 0.0, 0.0, 0.5498], ["N", 0.1667, 0.3333, 0.5498], ["N", 0.3333, 0.6667, 0.5498], ["N", 0.3333, 0.1667, 0.5498], ["N", 0.5, 0.5, 0.5498], ["N", 0.6667, 0.8333, 0.5498], ["N", 0.5, 0.0, 0.5498], ["N", 0.6667, 0.3333, 0.5498], ["N", 0.8333, 0.6667, 0.5498], ["N", 0.8333, 0.1667, 0.5498], ["Ga", 0.0, 0.5, 0.5064], ["Ga", 0.1667, 0.8333, 0.5064], ["Ga", 0.0, 0.0, 0.5064], ["Ga", 0.1667, 0.3333, 0.5064], ["Ga", 0.3333, 0.6667, 0.5064], ["Ga", 0.3333, 0.1667, 0.5064], ["Ga", 0.5, 0.5, 0.5064], ["Ga", 0.6667, 0.8333, 0.5064], ["Ga", 0.5, 0.0, 0.5064], ["Ga", 0.6667, 0.3333, 0.5064], ["Ga", 0.8333, 0.6667, 0.5064], ["Ga", 0.8333, 0.1667, 0.5064], ["N", 0.1667, 0.6667, 0.4922], ["N", 0.3333, 1.0, 0.4922], ["N", 0.1667, 0.1667, 0.4922], ["N", 0.3333, 0.5, 0.4922], ["N", 0.5, 0.8333, 0.4922], ["N", 0.5, 0.3333, 0.4922], ["N", 0.6667, 0.6667, 0.4922], ["N", 0.8333, 1.0, 0.4922], ["N", 0.6667, 0.1667, 0.4922], ["N", 0.8333, 0.5, 0.4922], ["N", 0.0, 0.8333, 0.4922], ["N", 1.0, 0.3333, 0.4922], ["Ga", 0.1667, 0.6667, 0.4489], ["Ga", 0.3333, 1.0, 0.4489], ["Ga", 0.1667, 0.1667, 0.4489], ["Ga", 0.3333, 0.5, 0.4489], ["Ga", 0.5, 0.8333, 0.4489], ["Ga", 0.5, 0.3333, 0.4489], ["Ga", 0.6667, 0.6667, 0.4489], ["Ga", 0.8333, 1.0, 0.4489], ["Ga", 0.6667, 0.1667, 0.4489], ["Ga", 0.8333, 0.5, 0.4489], ["Ga", 0.0, 0.8333, 0.4489], ["Ga", 1.0, 0.3333, 0.4489], ["N", 0.0, 0.5, 0.4347], ["N", 0.1667, 0.8333, 0.4347], ["N", 0.0, 0.0, 0.4347], ["N", 0.1667, 0.3333, 0.4347], ["N", 0.3333, 0.6667, 0.4347], ["N", 0.3333, 0.1667, 0.4347], ["N", 0.5, 0.5, 0.4347], ["N", 0.6667, 0.8333, 0.4347], ["N", 0.5, 0.0, 0.4347], ["N", 0.6667, 0.3333, 0.4347], ["N", 0.8333, 0.6667, 0.4347], ["N", 0.8333, 0.1667, 0.4347], ["Ga", 0.0, 0.5, 0.3914], ["Ga", 0.1667, 0.8333, 0.3914], ["Ga", 0.0, 0.0, 0.3914], ["Ga", 0.1667, 0.3333, 0.3914], ["Ga", 0.3333, 0.6667, 0.3914], ["Ga", 0.3333, 0.1667, 0.3914], ["Ga", 0.5, 0.5, 0.3914], ["Ga", 0.6667, 0.8333, 0.3914], ["Ga", 0.5, 0.0, 0.3914], ["Ga", 0.6667, 0.3333, 0.3914], ["Ga", 0.8333, 0.6667, 0.3914], ["Ga", 0.8333, 0.1667, 0.3914], ["N", 0.1667, 0.6667, 0.3772], ["N", 0.3333, 1.0, 0.3772], ["N", 0.1667, 0.1667, 0.3772], ["N", 0.3333, 0.5, 0.3772], ["N", 0.5, 0.8333, 0.3772], ["N", 0.5, 0.3333, 0.3772], ["N", 0.6667, 0.6667, 0.3772], ["N", 0.8333, 1.0, 0.3772], ["N", 0.6667, 0.1667, 0.3772], ["N", 0.8333, 0.5, 0.3772], ["N", 0.0, 0.8333, 0.3772], ["N", 1.0, 0.3333, 0.3772], ["H", 0.3333, 1.0, 0.3546], ["H", 0.1667, 0.1667, 0.3546], ["H", 0.3333, 0.5, 0.3546], ["H", 0.5, 0.8333, 0.3546], ["H", 0.6667, 0.6667, 0.3546], ["H", 0.6667, 0.1667, 0.3546], ["H", 0.8333, 0.5, 0.3546], ["H", 0.0, 0.8333, 0.3546], ["H", 1.0, 0.3333, 0.3546], ["Ga", 0.002, 0.5018, 0.0017], ["Ga", 0.1661, 0.8308, 0.9998], ["Ga", 0.0038, 0.9995, 0.0015], ["Ga", 0.1687, 0.3261, 0.9995], ["Ga", 0.3318, 0.6632, 0.9951], ["Ga", 0.3396, 0.1692, 0.0007], ["Ga", 0.5063, 0.5027, 0.9973], ["Ga", 0.6713, 0.8401, 0.0021], ["Ga", 0.5027, 0.0029, 0.9994], ["Ga", 0.6715, 0.3344, 0.0018], ["Ga", 0.8385, 0.669, 0.0045], ["Ga", 0.8337, 0.1624, 0.999], ["N", 0.1721, 0.6673, 0.0141], ["N", 0.333, 0.9986, 0.0136], ["N", 0.1728, 0.1654, 0.0152], ["N", 0.3354, 0.4983, 0.0117], ["N", 0.4965, 0.8321, 0.0128], ["N", 0.5047, 0.3376, 0.0146], ["N", 0.6686, 0.6697, 0.0139], ["N", 0.8399, 0.0023, 0.0156], ["N", 0.671, 0.1669, 0.0148], ["N", 0.8345, 0.4976, 0.0162], ["N", 0.0053, 0.8363, 0.016], ["N", 0.0028, 0.3318, 0.0124], ["Ga", 0.1687, 0.6675, 0.0571], ["Ga", 0.3329, 0.9996, 0.0571], ["Ga", 0.1678, 0.1667, 0.0579], ["Ga", 0.3339, 0.5005, 0.0559], ["Ga", 0.4978, 0.8327, 0.0566], ["Ga", 0.5005, 0.3346, 0.0575], ["Ga", 0.6657, 0.6665, 0.0575], ["Ga", 0.8344, 0.0006, 0.058], ["Ga", 0.6673, 0.1664, 0.0575], ["Ga", 0.8331, 0.4987, 0.0586], ["Ga", 0.0017, 0.8347, 0.0584], ["Ga", 0.0002, 0.3325, 0.0567], ["N", 0.0, 0.5, 0.0717], ["N", 0.1667, 0.8333, 0.0717], ["N", 0.0, 0.0, 0.0717], ["N", 0.1667, 0.3333, 0.0717], ["N", 0.3333, 0.6667, 0.0717], ["N", 0.3333, 0.1667, 0.0717], ["N", 0.5, 0.5, 0.0717], ["N", 0.6667, 0.8333, 0.0717], ["N", 0.5, 0.0, 0.0717], ["N", 0.6667, 0.3333, 0.0717], ["N", 0.8333, 0.6667, 0.0717], ["N", 0.8333, 0.1667, 0.0717], ["Ga", 0.0, 0.5, 0.1151], ["Ga", 0.1667, 0.8333, 0.1151], ["Ga", 0.0, 0.0, 0.1151], ["Ga", 0.1667, 0.3333, 0.1151], ["Ga", 0.3333, 0.6667, 0.1151], ["Ga", 0.3333, 0.1667, 0.1151], ["Ga", 0.5, 0.5, 0.1151], ["Ga", 0.6667, 0.8333, 0.1151], ["Ga", 0.5, 0.0, 0.1151], ["Ga", 0.6667, 0.3333, 0.1151], ["Ga", 0.8333, 0.6667, 0.1151], ["Ga", 0.8333, 0.1667, 0.1151], ["N", 0.1667, 0.6667, 0.1292], ["N", 0.3333, 1.0, 0.1292], ["N", 0.1667, 0.1667, 0.1292], ["N", 0.3333, 0.5, 0.1292], ["N", 0.5, 0.8333, 0.1292], ["N", 0.5, 0.3333, 0.1292], ["N", 0.6667, 0.6667, 0.1292], ["N", 0.8333, 1.0, 0.1292], ["N", 0.6667, 0.1667, 0.1292], ["N", 0.8333, 0.5, 0.1292], ["N", 0.0, 0.8333, 0.1292], ["N", 1.0, 0.3333, 0.1292], ["Ga", 0.1667, 0.6667, 0.1726], ["Ga", 0.3333, 1.0, 0.1726], ["Ga", 0.1667, 0.1667, 0.1726], ["Ga", 0.3333, 0.5, 0.1726], ["Ga", 0.5, 0.8333, 0.1726], ["Ga", 0.5, 0.3333, 0.1726], ["Ga", 0.6667, 0.6667, 0.1726], ["Ga", 0.8333, 1.0, 0.1726], ["Ga", 0.6667, 0.1667, 0.1726], ["Ga", 0.8333, 0.5, 0.1726], ["Ga", 0.0, 0.8333, 0.1726], ["Ga", 1.0, 0.3333, 0.1726], ["N", 0.0, 0.5, 0.1868], ["N", 0.1667, 0.8333, 0.1868], ["N", 0.0, 0.0, 0.1868], ["N", 0.1667, 0.3333, 0.1868], ["N", 0.3333, 0.6667, 0.1868], ["N", 0.3333, 0.1667, 0.1868], ["N", 0.5, 0.5, 0.1868], ["N", 0.6667, 0.8333, 0.1868], ["N", 0.5, 0.0, 0.1868], ["N", 0.6667, 0.3333, 0.1868], ["N", 0.8333, 0.6667, 0.1868], ["N", 0.8333, 0.1667, 0.1868], ["Ga", 0.0, 0.5, 0.2301], ["Ga", 0.1667, 0.8333, 0.2301], ["Ga", 0.0, 0.0, 0.2301], ["Ga", 0.1667, 0.3333, 0.2301], ["Ga", 0.3333, 0.6667, 0.2301], ["Ga", 0.3333, 0.1667, 0.2301], ["Ga", 0.5, 0.5, 0.2301], ["Ga", 0.6667, 0.8333, 0.2301], ["Ga", 0.5, 0.0, 0.2301], ["Ga", 0.6667, 0.3333, 0.2301], ["Ga", 0.8333, 0.6667, 0.2301], ["Ga", 0.8333, 0.1667, 0.2301], ["N", 0.1667, 0.6667, 0.2443], ["N", 0.3333, 1.0, 0.2443], ["N", 0.1667, 0.1667, 0.2443], ["N", 0.3333, 0.5, 0.2443], ["N", 0.5, 0.8333, 0.2443], ["N", 0.5, 0.3333, 0.2443], ["N", 0.6667, 0.6667, 0.2443], ["N", 0.8333, 1.0, 0.2443], ["N", 0.6667, 0.1667, 0.2443], ["N", 0.8333, 0.5, 0.2443], ["N", 0.0, 0.8333, 0.2443], ["N", 1.0, 0.3333, 0.2443], ["H", 0.3333, 1.0, 0.2669], ["H", 0.1667, 0.1667, 0.2669], ["H", 0.3333, 0.5, 0.2669], ["H", 0.5, 0.8333, 0.2669], ["H", 0.6667, 0.6667, 0.2669], ["H", 0.6667, 0.1667, 0.2669], ["H", 0.8333, 0.5, 0.2669], ["H", 0.0, 0.8333, 0.2669], ["H", 1.0, 0.3333, 0.2669], ["B", 0.5156, 0.9509, 0.7325], ["Dy", 0.3805, 0.0984, 0.855], ["O", 0.184, 0.5732, 0.7164], ["O", 0.5858, 0.6328, 0.8003], ["B", 0.419, 0.3713, 0.7285], ["B", 0.0129, 0.9422, 0.8623], ["O", 0.1671, 0.687, 0.7585], ["O", 0.673, 0.879, 0.9626], ["O", 0.6862, 0.3398, 0.6599], ["O", 0.565, 0.5638, 0.6627], ["Dy", 0.1226, 0.9063, 0.9161], ["O", 0.6299, 0.0725, 0.7233], ["O", 0.9754, 0.6533, 0.9208], ["O", 0.1148, 0.4438, 0.7611], ["O", 0.5229, 0.8405, 0.7836], ["O", 0.9832, 0.4141, 0.8817], ["Dy", 0.2984, 0.7849, 0.6905], ["O", 0.2, 0.9556, 0.7581], ["O", 0.8233, 0.1327, 0.9591], ["Dy", 0.98, 0.8484, 0.7454], ["O", 0.9605, 0.2364, 0.718], ["O", 0.8248, 0.4572, 0.7778], ["O", 0.6599, 0.8206, 0.6625], ["O", 0.3032, 0.0104, 0.709], ["B", 0.5167, 0.1876, 0.9582], ["Dy", 0.1834, 0.123, 0.684], ["O", 0.9436, 0.4595, 0.6613], ["Dy", 0.7213, 0.366, 0.826], ["Dy", 0.7435, 0.7225, 0.8329], ["Dy", 0.5347, 0.7333, 0.9266], ["B", 0.5251, 0.4, 0.8727], ["O", 0.7359, 0.7228, 0.9175], ["O", 0.8771, 0.6058, 0.8355], ["B", 0.9268, 0.3065, 0.862], ["O", 0.1742, 0.131, 0.9211], ["B", 0.9942, 0.6646, 0.9525], ["O", 0.0201, 0.0306, 0.7194], ["B", 0.8393, 0.582, 0.7708], ["O", 0.1698, 0.2733, 0.9595], ["O", 0.393, 0.1942, 0.9594], ["O", 0.9283, 0.704, 0.7886], ["O", 0.2673, 0.6234, 0.6609], ["O", 0.6102, 0.1811, 0.8554], ["Dy", 0.6468, 0.9985, 0.8703], ["Dy", 0.8324, 0.0192, 0.6964], ["O", 0.4556, 0.5477, 0.8961], ["O", 0.6437, 0.3168, 0.9597], ["O", 0.8791, 0.1671, 0.8655], ["O", 0.1176, 0.7268, 0.8206], ["B", 0.6238, 0.6948, 0.6762], ["O", 0.1274, 0.7961, 0.9592], ["O", 0.3027, 0.5026, 0.8547], ["O", 0.1259, 0.8104, 0.6616], ["O", 0.7856, 0.6163, 0.7473], ["O", 0.3712, 0.1744, 0.6592], ["B", 0.4955, 0.1767, 0.7977], ["B", 0.5672, 0.8879, 0.8119], ["O", 0.8674, 0.6773, 0.6599], ["B", 0.8109, 0.3388, 0.6725], ["O", 0.4573, 0.8295, 0.8947], ["O", 0.5234, 0.3515, 0.7159], ["O", 0.9984, 0.5341, 0.9618], ["B", 0.9942, 0.7434, 0.6749], ["B", 0.1176, 0.1383, 0.9475], ["Dy", 0.3618, 0.3498, 0.9261], ["O", 0.2525, 0.5687, 0.8032], ["O", 0.5643, 0.3817, 0.9003], ["B", 0.3334, 0.8235, 0.8919], ["O", 0.7718, 0.9081, 0.7462], ["Dy", 0.5218, 0.1657, 0.6888], ["O", 0.8518, 0.1311, 0.7729], ["B", 0.981, 0.6801, 0.8157], ["B", 0.3253, 0.4942, 0.8841], ["O", 0.9664, 0.0093, 0.7786], ["B", 0.1561, 0.5752, 0.7456], ["Dy", 0.4132, 0.4423, 0.8189], ["O", 0.4638, 0.9676, 0.6637], ["O", 0.2795, 0.2759, 0.7212], ["Dy", 0.1189, 0.5348, 0.923], ["O", 0.9829, 0.7321, 0.7047], ["O", 0.9457, 0.9409, 0.8372], ["O", 0.709, 0.9821, 0.9169], ["O", 0.4991, 0.2988, 0.8073], ["O", 0.4409, 0.475, 0.7478], ["O", 0.0307, 0.0132, 0.9609], ["O", 0.9737, 0.0106, 0.6619], ["B", 0.3003, 0.9816, 0.7385], ["O", 0.2131, 0.6944, 0.8876], ["O", 0.5112, 0.0628, 0.9606], ["Dy", 0.5689, 0.7022, 0.753], ["O", 0.6104, 0.4951, 0.8512], ["O", 0.6184, 0.1938, 0.7863], ["O", 0.3904, 0.3026, 0.8636], ["O", 0.8172, 0.2059, 0.6648], ["O", 0.7919, 0.3549, 0.7043], ["O", 0.1642, 0.3208, 0.7974], ["Dy", 0.3139, 0.8339, 0.7914], ["Dy", 0.9296, 0.1223, 0.82], ["O", 0.4696, 0.8776, 0.8323], ["O", 0.3816, 0.0533, 0.8068], ["Dy", 0.085, 0.4067, 0.6849], ["O", 0.4799, 0.8214, 0.7227], ["O", 0.7063, 0.947, 0.8213], ["O", 0.5294, 0.5163, 0.9563], ["O", 0.6634, 0.6993, 0.7052], ["O", 0.3225, 0.9423, 0.8934], ["O", 0.1494, 0.9966, 0.8662], ["Dy", 0.7259, 0.5281, 0.9315], ["B", 0.8515, 0.0082, 0.7661], ["O", 0.9339, 0.3489, 0.8317], ["Dy", 0.0995, 0.2186, 0.7497], ["Dy", 0.1399, 0.5627, 0.8467], ["B", 0.7404, 0.0067, 0.9459], ["O", 0.2195, 0.4223, 0.9043], ["O", 0.9321, 0.8684, 0.8879], ["Dy", 0.7301, 0.5353, 0.6995], ["Dy", 0.7832, 0.2636, 0.7495], ["B", 0.1772, 0.4486, 0.7886], ["O", 0.1757, 0.3042, 0.6617], ["B", 0.7864, 0.8043, 0.8936], ["O", 0.4123, 0.9648, 0.7487], ["O", 0.3258, 0.6464, 0.9539], ["O", 0.8714, 0.6622, 0.9654], ["O", 0.7017, 0.8118, 0.8727]]}, "definitions": "The barrier for holes is the channel's valence edge less the insulator's, and that for electrons is the insulator's conduction edge less the channel's. By our own rule, the glass's valence edge passes over one filled level for every 20 anions, which in oxides usually puts it 0.2 to 0.7 eV under the highest, and with nitrogen can put it further. Its conduction edge passes over up to as many empty levels that are spread over fewer than ten atoms.", "run_times": ["r²SCAN and HSE06 on the channel's crystal in our DFT code (4 atoms): 11 s on 16 vCPUs (Intel Xeon).", "melt, quench and vibrations of the glass with PET-MAD, 6 runs (110 atoms): 1,950 to 2,442 s each on 4 vCPUs (AMD EPYC).", "r²SCAN relaxation of the glass in our DFT code, 6 runs (110 atoms): 220 to 548 s each on 16 vCPUs (Intel Xeon).", "levels of the glass in our DFT code, once with HSE06 and twice with dielectric-dependent PBE0, 6 runs (110 atoms): 208 to 405 s each on 16 vCPUs (AMD EPYC, Intel Xeon).", "melt and quench of the insulator on the channel with PET-MAD, 10 runs (292 atoms): 852 to 3,991 s each on 16 vCPUs (AMD EPYC, Intel Xeon).", "r²SCAN relaxation of the stack in our DFT code, 10 runs (382 atoms): 375 to 1,907 s each on 16 vCPUs (AMD EPYC, Intel Xeon)."]}